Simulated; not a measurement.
{"formula": "CuAl2O4", "space_group": "Fd-3m", "property": "relaxed structure and ground state", "method": {"name": "r²SCAN0", "program": "dft", "in_general": "The crystal is relaxed with density functional theory in a plane-wave PAW code, using r²SCAN0, a hybrid of r²SCAN with a quarter of exact exchange, with spin. DFT starts from a learned potential's guess (PET-MAD or PET-OMat) where that lies near the starting structure, and from the starting structure too where the guess goes far. A few collinear magnetic orders are tried wherever a moment survives, and the relaxation keeps the starting symmetry unless such an order lowers it. All this is at 0 K, for perfectly ordered crystals, without zero-point energy, spin–orbit coupling, a Hubbard U or long-range dispersion forces. Here r²SCAN relaxes each crystal first and searches its magnetic orders. r²SCAN0 then relaxes it again on a coarser k-mesh, and its energy is corrected to the usual mesh by the change that r²SCAN shows between the two. In HSE06, where we tested it, that leaves an error of about 2 meV per atom in an insulator, and up to 20 in a metal. Where both functionals give a crystal no moments and a gap of over 0.15 eV, and r²SCAN shows that the coarser mesh displaces its structure, that is corrected in the same way.", "caveats": ["It is calculated as a normal spinel, with all the Cu on the tetrahedral sites. Real samples are partly inverted."]}, "structure": {"origin_choice": 2, "cell": {"a": 8.032}, "sites": [["Cu", "8a", 0.125, 0.125, 0.125], ["Al", "16d", 0.5, 0.5, 0.5], ["O", "32e", 0.2643, 0.2643, 0.2643]], "relaxed_in": "r²SCAN0", "starting_structure": "a calculated one from the Materials Project", "before_relaxation": {"space_group": "Fd-3m", "origin_choice": 2, "cell": {"a": 8.062}, "sites": [["Cu", "8a", 0.125, 0.125, 0.125], ["Al", "16d", 0.5, 0.5, 0.5], ["O", "32e", 0.2645, 0.2645, 0.2645]]}}, "values": {"volume_Å3_per_atom": 9.25, "density_g_per_cm3": 4.65, "formation_energy_eV_per_atom": -2.662, "band_gap_eV": 4.43, "least_direct_gap_eV": 4.44, "magnetic_order": "antiferromagnetic", "net_spin_moment_μB_per_formula_unit": 0.0, "largest_atomic_spin_moment_μB": 0.82}, "notes_on_the_results": {"notes": ["Relaxed CuAl₂O₄: space group Fd-3m, 14 atoms in the primitive cell, 9.25 Å³ per atom, 4.65 g/cm³", "Neighbours: Cu has 4 O at 1.94 Å [CuO₄ tetrahedron]. Al has 6 O at 1.90 Å [AlO₆ octahedron, angles 83 to 97°]. O has 3 Al at 1.90 Å and 1 Cu at 1.94 Å. The shortest Al–Al distance is 2.84 Å, Cu–Al 3.33 Å and Cu–Cu 3.48 Å.", "Formation energy: −2.662 eV per atom, from fcc Cu (space group Fm-3m), fcc Al (space group Fm-3m) and O₂ molecules.", "Magnetism: antiferromagnetic, with no net moment. Spins are opposed in 1/4 of the Cu–Cu pairs at 3.48 Å. The spins form (111) layers 1.2 to 3.5 Å apart, two up and two down. The moments within atomic spheres, whose radii are about 0.4 of each atom's shortest bond and so grow with it, are Cu ±0.82; O ±0.06 and 0.00 μB. r²SCAN searched the magnetic orders from 20 collinear starts, and its best with opposed spins was then relaxed in r²SCAN0, as were parallel spins. In r²SCAN0 it lies 2.4 meV per Cu below them.", "This state strains the crystal by up to 1.2% and shifts atoms by up to 0.04 Å, which is averaged out in the structure above. Before that averaging, Cu has 4 O (1 at 1.86 and 3 at 1.96 Å).", "r²SCAN had relaxed the crystal to 9.42 Å³ per atom.", "Band gap (r²SCAN0): 4.43 eV, indirect. The least direct gap is 4.44 eV. That is in the zone of the magnetic cell, which is twice as large as the crystal's primitive cell and folds its bands. On this structure r²SCAN's gap is 0.20 eV, and its least direct gap is 0.22 eV."]}, "run_times": {"this_calculation": ["r²SCAN single point, 3 runs (14 atoms, spin-polarised): from 8 s to 27 s (both of those: 5×5×5 k-mesh, light settings) on 4 vCPUs (AMD EPYC), summing to 45 s.", "r²SCAN relaxation, 5 runs (spin-polarised): from 8 s (14 atoms, 7×7×7 k-mesh, 5 steps) to 16 s (28 atoms, 196 k-points, 6 steps) on 16 vCPUs (AMD EPYC), summing to 62 s.", "r²SCAN single point, 18 runs: from 3 s (14 atoms, 5×5×5 k-mesh, light settings) to 32 s (14 atoms, 7×7×7 k-mesh, spin-polarised) on 4 vCPUs, summing to 4.5 min.", "r²SCAN single point, 11 runs (spin-polarised): from 4 s (28 atoms, 98 k-points, light settings) to 11 s (28 atoms, 108 k-points, light settings) on 16 vCPUs, summing to 90 s.", "r²SCAN0 single point, 3 runs (spin-polarised): from 19 s to 62 s (both of those: 28 atoms, 32 k-points) on 16 vCPUs (AMD EPYC), summing to 1.8 min.", "PBEsol+U single point, 4 runs (spin-polarised): from 14 s (14 atoms, 3×3×3 k-mesh) to 19 s (28 atoms, 16 k-points) on 4 vCPUs (Intel Xeon), summing to 67 s.", "PBEsol+U search for the lowest filling of the orbitals, 2 runs (spin-polarised, light settings): 45 s (14 atoms, 3×3×3 k-mesh) and 68 s (28 atoms, 16 k-points) on 4 vCPUs (Intel Xeon).", "r²SCAN0 single point, 2 runs (spin-polarised): 65 s (14 atoms, 4×4×4 k-mesh) and 2.0 min (28 atoms, 32 k-points) on 16 vCPUs (AMD EPYC).", "r²SCAN0 relaxation, 2 runs (spin-polarised, 5 steps): 4.7 min (28 atoms, 32 k-points) and 5.0 min (14 atoms, 4×4×4 k-mesh) on 16 vCPUs (AMD EPYC).", "r²SCAN single point with band energies, 2 runs (28 atoms, 200 k-points, spin-polarised): 8 s (bands at 14 k-points) and 14 s (bands at 68 k-points) on 16 vCPUs (AMD EPYC).", "Together these used 5.2 vCPU-hours."]}}